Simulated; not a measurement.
{"formula": "Li3Tl3CaI8", "space_group": "R-3m", "property": "relaxed structure and formation energy", "method": {"name": "r²SCAN+rVV10", "program": "our DFT code"}, "notes": ["A learned potential took the relaxation's first steps, and DFT finished it. No distortion of lower symmetry was looked for, except any that an order of spins or orbitals brings, so the crystal may be unstable against one.", "The values with spin–orbit coupling rest on a further run, with no atom moved. All the others leave it out. In our tests on six compounds, our DFT code and VASP differed by 0.01 eV per atom on average in the coupling's effect on the formation energy.", "The hull is built from a list of measured and predicted phases of these elements, in the same method. Most of those were relaxed by a learned potential and then loosely by DFT, which in a few left the potential's cell as it was.", "Without spin–orbit coupling, which lowers free atoms of Tl, Pb, Bi and Po, the cohesive energy is too high.", "A label such as I1 counts that element's sites, in the structure's order.", "The formation energy is relative to bcc Li, hcp Tl, fcc Ca and solid I₂.", "Our list of phases has no other structure of this formula, so none was compared.", "Without spin–orbit coupling, the gap in r²SCAN+rVV10 of a halide of Tl or Pb is typically about 10% too narrow.", "With spin–orbit coupling a gap in r²SCAN+rVV10 is usually too narrow, so it needn't be nearer the real one than the gap without."], "structure": {"cell": {"a": 8.807, "c": 23.994}, "sites": [["Li", "9d", 0.5, 0, 0.5], ["Tl", "9e", 0.5, 0, 0], ["Ca", "3b", 0, 0, 0.5], ["I", "6c", 0, 0, 0.2349], ["I", "18h", 0.1613, 0.8387, 0.0955]], "relaxed_in": "r²SCAN+rVV10", "before_relaxation": {"source": "a calculated one from the Alexandria database", "space_group": "R-3m", "cell": {"a": 8.97, "c": 24.271}, "sites": [["Li", "9d", 0.5, 0, 0.5], ["Tl", "9e", 0.5, 0, 0], ["Ca", "3b", 0, 0, 0.5], ["I", "6c", 0, 0, 0.2346], ["I", "18h", 0.1625, 0.8375, 0.0966]]}}, "values": {"formation_energy_eV_per_atom": -1.182, "energy_above_hull_meV_per_atom": 29, "cohesive_energy_eV_per_atom": 2.9, "band_gap_eV": 2.32, "gap_is_direct": false, "least_direct_gap_eV": 3.17, "density_g_per_cm3": 5.22, "volume_Å3_per_atom": 35.81, "magnetic_order": "none", "formation_energy_with_spin_orbit_eV_per_atom": -1.139, "band_gap_with_spin_orbit_eV": 2.05, "least_direct_gap_with_spin_orbit_eV": 2.71, "dimensions_of_bonding": 3, "is_polar": false, "nearest_neighbours_Å": {"Li–I": 3.02, "Ca–I": 3.13, "Tl–I": 3.45}, "neighbours": {"Li": "6 I (2 at 3.02 and 4 at 3.03 Å) [LiI₆ octahedron, angles 87 to 93°]", "Tl": "6 I (4 at 3.45 and 2 at 3.47 Å) [TlI₆ octahedron, angles 79 to 101°]", "Ca": "6 I at 3.13 Å [CaI₆ octahedron, angles 87 to 93°]", "I1": "3 Li at 3.02 Å and 3 Tl at 3.47 Å", "I2": "2 Li at 3.03 Å, 1 Ca at 3.13 Å and 2 Tl at 3.45 Å"}, "lowest_mixture_of_other_formulas": [{"formula": "Tl4CaI6", "space_group": "Pbam", "share_of_atoms": 0.489, "formation_energy_eV_per_atom": -1.04, "structure_is_by_analogy": true}, {"formula": "LiI", "space_group": "Fm-3m", "share_of_atoms": 0.4, "formation_energy_eV_per_atom": -1.365, "structure_is_from": "the Materials Project"}, {"formula": "TlCaI3", "space_group": "Cmcm", "share_of_atoms": 0.111, "formation_energy_eV_per_atom": -1.406, "structure_is_from": "the Materials Project"}], "energy_above_that_mixture_meV_per_atom": 29}, "notes_on_the_results": {"notes": ["Through its 6 I, Li shares edges with 4 Li, 4 Tl and 2 Ca, and corners with 6 Tl. Through its 6 I, Tl shares edges with 4 Li, 4 Tl and 2 Ca, and corners with 6 Li. Through its 6 I, Ca shares edges with 6 Li and 6 Tl.", "No moments survive from a start with parallel spins.", "The band gap is indirect, from the zone-boundary point k = (0, 0, 1.5) to Γ. The least direct gap lies at Γ. Here k is in the reciprocal axes of the conventional cell."], "on_the_method": {"known_error": "On compounds with a large volume per atom in our tests, it missed measured formation enthalpies by 0.06 eV per atom and volumes by 1.7% on average. Its competing phases and elements may have used any of our builds. Put on one zero, their energies agreed within 0.13 meV per atom in nine of ten, but about one magnetic run in fifty ended in another state."}}, "run_times": {"relaxation_and_ground_state": ["The learned potential PET-MAD, first guess at the structure, which DFT may not use (15 atoms): 11 s on 4 vCPUs (Intel Xeon).", "Our DFT code, r²SCAN+rVV10 single point, 2 runs (15 atoms, 16 k-points): 5 s and 7 s (spin-polarised) on 4 vCPUs (AMD EPYC).", "Our DFT code, r²SCAN+rVV10 relaxation (15 atoms, 16 k-points, 6 steps): 12 s on 4 vCPUs (AMD EPYC).", "Our DFT code, r²SCAN+rVV10 relaxation (15 atoms, 108 k-points, 2 steps): 11 s on 16 vCPUs (Intel Xeon).", "Our DFT code, r²SCAN+rVV10 single point with band energies (15 atoms, 25 k-points, bands at 29 k-points): 14 s on 16 vCPUs (Intel Xeon).", "Our DFT code, r²SCAN+rVV10 single point with band energies (15 atoms, 25 k-points, bands at 6 k-points): 7 s on 4 vCPUs (AMD EPYC).", "Our DFT code, r²SCAN+rVV10+SOC single point with band energies, 2 runs (15 atoms, 16 k-points): 24 s (bands at 10 k-points) and 47 s (with a search for the band edges over many further k-points) on 16 vCPUs (Intel Xeon).", "Together these used 28 vCPU-minutes."]}}